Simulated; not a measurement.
{"series": "Al(C2H5)F2*, on the clean faces of conductors", "what_changes": "the face", "about": "These values are gathered from the members' own records, and the series may have further members that aren't given here. A pair of members is compared in the methods that have both. The methods disagree on it if two put it in opposite orders, each by more than any stated margin, and it's otherwise too close to tell if one is within that margin. Signs are counted likewise. A percentage is null where the mean size is within the margin. Agreement between methods doesn't show that they're right.", "quantities": [{"quantity": "the energy of Al(C2H5)F2(g) → Al(C2H5)F2*, in eV", "methods_and_checks": ["Plane-wave PAW DFT. rev-vdW-DF2 made the structures and vibrations, from starts that learned potentials proposed, and r²SCAN+rVV10, optB88-vdW and RPBE are single points on those structures. optB88-vdW is close kin to rev-vdW-DF2, so their agreement shows little, and RPBE has no dispersion, so it binds large fragments too weakly. A star marks what is adsorbed. Each fragment is alone in its cell on a clean face, where a film that grows is crowded and rough. Energies are electronic, with no zero-point energy unless they say so. Against 9 binding energies of H, O and small molecules on Ru, Rh and Ir, derived from measurements, the mean absolute error was 0.33 eV (29% of the mean size) in rev-vdW-DF2, 0.49 (43%) in r²SCAN+rVV10, 0.33 (29%) in optB88-vdW and 0.29 (25%) in RPBE. In rev-vdW-DF2, all of them were too strong. RPBE's error is mostly that of NH₃ and two alkanes, which it binds too weakly or not at all. In rev-vdW-DF2, 7 differences between them of over 0.2 eV (0.61 on average) were 25% off, and 100% had the right sign. So rev-vdW-DF2 missed our pass mark (0.2 eV and 25%, with differences under 50% off and 85% right in sign). Trends between faces are barely tested. No measured case had a halogen, a precursor or a large ligand, or was on Mo or a compound. In all 26 whole reactions that were checked against tabulated enthalpies (of metal halides, carbonyls and RuO₄), all four methods put the way from the gaseous precursor to the film too far uphill, by a mean 1.6 to 1.9 eV a molecule (47% to 57% of the mean size). Their spread doesn't show this error, and how it's shared among the steps is unknown."], "members": [{"member": "Al₃Ta(110)", "rev-vdW-DF2": -2.16, "r²SCAN+rVV10": -2.45, "optB88-vdW": -2.19, "RPBE": -1.36}, {"member": "Al₃Ti(110)", "rev-vdW-DF2": -1.92, "r²SCAN+rVV10": -2.18, "optB88-vdW": -1.95, "RPBE": -1.14}, {"member": "CoAl(110)", "rev-vdW-DF2": -1.76, "r²SCAN+rVV10": -1.95, "optB88-vdW": -1.85, "RPBE": -0.92}, {"member": "D0₂₃-ZrAl₃(110)", "rev-vdW-DF2": -2.07, "r²SCAN+rVV10": -2.33, "optB88-vdW": -2.1, "RPBE": -1.29}, {"member": "IrAl(110)", "rev-vdW-DF2": -2.12, "r²SCAN+rVV10": -2.4, "optB88-vdW": -2.24, "RPBE": -1.27}, {"member": "NiAl(100)", "rev-vdW-DF2": -2.56, "r²SCAN+rVV10": -2.94, "optB88-vdW": -2.65, "RPBE": -1.83}, {"member": "NiAl(110)", "rev-vdW-DF2": -1.82, "r²SCAN+rVV10": -2.13, "optB88-vdW": -1.9, "RPBE": -0.96}, {"member": "Ni₂Al₃(10-11)", "rev-vdW-DF2": -2.36, "r²SCAN+rVV10": -2.61, "optB88-vdW": -2.48, "RPBE": -1.74}, {"member": "RhAl(110)", "rev-vdW-DF2": -1.93, "r²SCAN+rVV10": -2.2, "optB88-vdW": -2.03, "RPBE": -1.08}, {"member": "RuAl(100)", "rev-vdW-DF2": -2.5, "r²SCAN+rVV10": -2.81, "optB88-vdW": -2.58, "RPBE": -1.71}, {"member": "RuAl(110)", "rev-vdW-DF2": -1.84, "r²SCAN+rVV10": -2.19, "optB88-vdW": -1.79, "RPBE": -0.69}, {"member": "γ-TiAl(110)", "rev-vdW-DF2": -1.97, "r²SCAN+rVV10": -2.26, "optB88-vdW": -2.01, "RPBE": -1.24}], "agreement": {"margin": 0.05, "all methods but RPBE": {"on_each_member's_sign": {"agree": 12, "disagree": 0}, "on_each_pair's_order": {"agree": 55, "disagree": 2, "too_close_to_tell": 9}}, "all methods": {"on_each_member's_sign": {"agree": 12, "disagree": 0}, "on_each_pair's_order": {"agree": 52, "disagree": 3, "too_close_to_tell": 11}}, "r²SCAN+rVV10 against rev-vdW-DF2": {"on_each_member's_sign": {"agree": 12, "disagree": 0}, "on_each_pair's_order": {"agree": 57, "disagree": 0, "too_close_to_tell": 9}, "mean_difference": -0.287, "mean_absolute_difference_as_percent_of_the_mean_size": 13.8, "mean_absolute_difference_in_changes_between_members_as_percent_of_their_mean_size": 17.9}, "optB88-vdW against rev-vdW-DF2": {"on_each_member's_sign": {"agree": 12, "disagree": 0}, "on_each_pair's_order": {"agree": 57, "disagree": 1, "too_close_to_tell": 8}, "mean_difference": -0.0633, "mean_absolute_difference_as_percent_of_the_mean_size": 3.4, "mean_absolute_difference_in_changes_between_members_as_percent_of_their_mean_size": 17.7}, "RPBE against rev-vdW-DF2": {"on_each_member's_sign": {"agree": 12, "disagree": 0}, "on_each_pair's_order": {"agree": 55, "disagree": 1, "too_close_to_tell": 10}, "mean_difference": 0.815, "mean_absolute_difference_as_percent_of_the_mean_size": 39.1, "mean_absolute_difference_in_changes_between_members_as_percent_of_their_mean_size": 41.0}}}]}